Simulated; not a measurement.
{"formula": "SrEuTl2", "space_group": "P4/mmm", "property": "plasma frequency and Fermi velocity", "method": {"name": "r²SCAN", "program": "The DFT code and BoltzTraP2 26.3.1", "known_error": "In our tests on 28 metals, its plasma frequencies missed the measured ones by 13% in the median and were mostly too high, most of all in the magnets Fe and FeSn, at 1.7 and 2.6 times the measured."}, "notes": ["BoltzTraP2 interpolated the bands from 924 irreducible k-points. The sums over the Fermi surface are at 300 K, without spin–orbit coupling, averaged over magnetic domains. The plasma frequency is Drude's, unscreened. All electrons are taken to have one mean free path λ, which isn't calculated. Correlations that make electrons heavier are left out.", "These are the figures of the magnetic order that is given, and can change much with that order.", "The remaining notes are on the crystal's structure and ground state.", "r²SCAN puts Eu's filled 4f levels too high, which narrows the gap of a compound of divalent Eu or closes it, and its volume can be 5% too small.", "r²SCAN can choose the wrong magnetic order in a metal."], "structure": {"cell": {"a": 4.018, "c": 8.005}, "sites": [["Sr", "1a", 0, 0, 0], ["Eu", "1b", 0, 0, 0.5], ["Tl", "2h", 0.5, 0.5, 0.2637]], "relaxed_in": "r²SCAN", "starting_structure": "a calculated one from the Open Quantum Materials Database"}, "values": {"plasma_frequency_eV": 4.28, "rms_fermi_velocity_1e5_m_per_s": 6.48, "resistivity_times_mean_free_path_1e-16_ohm_m2": 18.7, "lowest_plasma_frequency_eV": 3.87, "highest_plasma_frequency_eV": 4.47, "resistivity_times_mean_free_path_along_best_axis_1e-16_ohm_m2": 17.0, "resistivity_times_mean_free_path_along_worst_axis_1e-16_ohm_m2": 23.4}, "ground_state": {"method": "r²SCAN", "program": "dft", "energy_above_hull_meV_per_atom": 0, "magnetic_order": "antiferromagnetic"}, "notes_on_the_results": {"notes": ["The plasma frequency is 4.47 eV in the ab plane and 3.87 along c, with a root mean square of 4.28. On their own k-mesh, these sums have 0.54 states per eV and atom at the Fermi level.", "The resistivity times λ is 17.0 × 10⁻¹⁶ Ω m² in the ab plane and 23.4 along c, with a harmonic mean of 18.7."]}, "run_times": {"this_property": ["r²SCAN single point with band energies, 7 runs (8 atoms, 864 k-points, spin-polarised): from 22 s (bands at 56 k-points) to 76 s (bands at 320 k-points) on 16 vCPUs (Intel Xeon), summing to 5.9 min.", "BoltzTraP2, band interpolation and Boltzmann transport, 4 runs (8 atoms, 26 bands): from 18 s (56 irreducible k-points) to 35 s (924 irreducible k-points) on 4 vCPUs (AMD EPYC), summing to 1.9 min.", "Together these used 1.7 vCPU-hours."]}}